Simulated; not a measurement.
{"formula": "TmCuS2", "space_group": "Pnma", "property": "Bader charges", "method": {"name": "r²SCAN, with Bader's analysis of the density", "program": "our DFT code", "known_error": "In our tests on ten compounds of lanthanides with 4f in the core, our DFT code's charge on the lanthanide was 0.03 to 0.08 e higher than VASP's, and no other element's differed by more."}, "notes": ["A Bader charge is not an oxidation state: in a salt it's usually smaller, and in an alloy it also counts how the atoms share the space.", "Our own script averages the atoms' charges, and gives any maximum of the density on a bond between two like atoms of a non-metal or metalloid to those atoms.", "The remaining notes are on the crystal's structure and ground state.", "Tm is calculated as trivalent, with its 4f electrons held in the core, so their moment and levels are left out. Its PAW file is pslibrary's, regenerated with an added f projector that was set by agreement with VASP.", "Tm's empty 4f level may really lie below the conduction band, and narrow the gap.", "r²SCAN puts Cu's and Ag's filled d levels too high, so such a compound's gap is typically 0.6 to 1.1 eV too narrow, and can close."], "structure": {"cell": {"a": 13.21, "b": 3.896, "c": 6.201}, "sites": [["Tm", "4c", 0.1342, 0.25, 0.0001], ["Cu", "4c", 0.455, 0.25, 0.8798], ["S", "4c", 0.2948, 0.25, 0.7391], ["S", "4c", 0.4602, 0.25, 0.2575]], "relaxed_in": "r²SCAN", "starting_structure": "a calculated one from the Materials Project"}, "values": {"mean_charges_e": {"Tm": 1.96, "Cu": 0.49, "S": -1.23}, "mean_basin_volumes_Å3": {"Tm": 14.2, "Cu": 13.2, "S": 26.2}}, "ground_state": {"method": "r²SCAN", "program": "our DFT code", "energy_above_hull_meV_per_atom": 0, "magnetic_order_without_4f_moments": "none"}, "notes_on_the_results": {"notes": ["The remaining notes are on the crystal's structure and ground state.", "The crystal's relaxation began in space group P2_12_12_1 with 16 atoms in the primitive cell, and ended within 0.03 Å of the higher symmetry of space group Pnma."]}, "run_times": {"this_property": ["Our DFT code, r²SCAN single point with Bader charges (16 atoms, 112 k-points): 40 s on 4 vCPUs (AMD EPYC)."]}}